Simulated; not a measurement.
{"formula": "CsAg2TiCl8", "space_group": "P-1", "property": "relaxed structure and formation energy", "method": {"name": "r²SCAN+rVV10", "program": "dft", "known_error": "On compounds with a large volume per atom in our tests, it missed measured formation enthalpies by 0.06 eV per atom and volumes by 1.7% on average. Its competing phases and elements may have used any of our builds. Put on one zero, their energies agreed within 0.13 meV per atom in nine of ten, but about one magnetic run in fifty ended in another state."}, "notes": ["The hull is built from a list of measured and predicted phases of these elements, in the same method. Most of those were relaxed by a learned potential and then loosely by DFT, which in a few left the potential's cell as it was.", "In our tests the cohesive energies of 22 transition metals missed by 0.4 eV per atom on average, and a compound carries its elements' errors in proportion.", "A label such as Cl1 counts that element's sites, in the structure's order.", "Our list of phases has no other structure of this formula, so none was compared.", "Its gap is called direct or indirect in the zone of the magnetic cell, which is twice as large as the crystal's primitive cell and folds its bands.", "r²SCAN+rVV10 can choose the wrong magnetic order, or give one to a crystal that really has none."], "caution": "Some of these results are doubtful; see the notes after them.", "values": {"formation_energy_eV_per_atom": -1.436, "energy_above_hull_meV_per_atom": 64, "cohesive_energy_eV_per_atom": 3.31, "band_gap_eV": 0.12, "gap_is_direct": true, "least_direct_gap_eV": 0.12, "density_g_per_cm3": 3.49, "volume_Å3_per_atom": 26.97, "magnetic_order": "antiferromagnetic", "kind_of_order_is_decided_in_this_method": true, "net_moment_μB_per_formula_unit": 0.0, "dimensions_of_bonding": 3, "is_polar": false, "nearest_neighbours_Å": {"Ti–Cl": 2.33, "Ag–Cl": 2.45, "Cs–Cl": 3.49}, "neighbours": {"Cs": "12 Cl (8 at 3.49 to 3.57 and 4 at 4.04 to 4.12 Å)", "Ag": "5 Cl at 2.45 to 2.91 Å [distorted AgCl₅ square pyramid; 1 more Cl at 3.38 Å]", "Ti": "6 Cl (2 at 2.33 and 4 at 2.36 Å) [TiCl₆ octahedron]", "Cl1": "1 Ti at 2.36 Å, 1 Ag at 2.91 Å (Ti–Cl–Ag 113°) and 2 Cs at 3.49 and 4.12 Å", "Cl2": "1 Ti at 2.36 Å, 1 Ag at 2.54 Å (Ti–Cl–Ag 90°) and 1 Cs at 3.57 Å", "Cl3": "1 Ti at 2.33 Å, 1 Ag at 2.72 Å (Ti–Cl–Ag 86°) and 1 Cs at 4.04 Å", "Cl4": "2 Ag at 2.45 and 2.55 Å (85° apart) and 2 Cs at 3.53 and 3.56 Å"}, "shortest_distances_of_other_pairs_Å": {"Ag–Ag": 3.37, "Ag–Ti": 3.46}, "lowest_mixture_of_other_formulas": [{"formula": "Cs2TiCl6", "space_group": "Fm-3m", "share_of_atoms": 0.375, "formation_energy_eV_per_atom": -2.236, "structure_is_from": "the Materials Project"}, {"formula": "Ag3Cl5", "space_group": "C2/m", "share_of_atoms": 0.222, "formation_energy_eV_per_atom": -0.621, "structure_is_by_analogy": true}, {"formula": "TiCl4", "space_group": "C2/c", "share_of_atoms": 0.208, "formation_energy_eV_per_atom": -1.897, "structure_is_by_analogy": true}, {"formula": "Ag3Cl4", "space_group": "P-1", "share_of_atoms": 0.194, "formation_energy_eV_per_atom": -0.66, "structure_is_by_analogy": true}], "energy_above_that_mixture_meV_per_atom": 64}, "structure": {"cell": {"a": 6.276, "b": 6.685, "c": 8.035, "alpha": 74.76, "beta": 84.64, "gamma": 90.33}, "sites": [["Cs", "1a", 0, 0, 0], ["Ag", "2i", 0.4412, 0.4917, 0.2107], ["Ti", "1g", 0, 0.5, 0.5], ["Cl", "2i", 0.0987, 0.5192, 0.7715], ["Cl", "2i", 0.274, 0.7479, 0.365], ["Cl", "2i", 0.2343, 0.2303, 0.4991], ["Cl", "2i", 0.4911, 0.2133, 0.0657]], "relaxed_in": "r²SCAN+rVV10", "before_relaxation": {"source": "a calculated one from the Alexandria database", "space_group": "P-1", "cell": {"a": 6.399, "b": 6.914, "c": 8.644, "alpha": 78.15, "beta": 82.93, "gamma": 89.01}, "sites": [["Cs", "1a", 0, 0, 0], ["Ag", "2i", 0.4342, 0.4968, 0.2025], ["Ti", "1g", 0, 0.5, 0.5], ["Cl", "2i", 0.1286, 0.5038, 0.7449], ["Cl", "2i", 0.2451, 0.7498, 0.368], ["Cl", "2i", 0.2465, 0.2547, 0.4521], ["Cl", "2i", 0.4916, 0.2274, 0.0415]]}}, "notes_on_the_results": {"notes": ["DFT reaches this structure both by itself and after a learned potential has taken the relaxation's first steps. No distortion of lower symmetry was looked for, except any that an order of spins or orbitals brings, so the crystal may be unstable against one.", "Through its 5 Cl, Ag shares edges with 1 Ag and 1 Ti, and a corner with 1 Ti. Through its 6 Cl, Ti shares edges with 2 Ag, and corners with 2 Ag. That count leaves out Cs.", "The formation energy is relative to bcc Cs, fcc Ag, ω-Ti (lower in r²SCAN+rVV10 than its usual form) and Cl₂ molecules.", "The TiCl₄ in the mixture lies 12 meV per atom below a measured form, which is in space group P2_1/c (COD 2201249).", "In r²SCAN+rVV10, a gap as narrow as this crystal's is often half the real one, or less."]}, "run_times": {"relaxation_and_ground_state": ["The learned potential PET-MAD, first guess at the structure, which DFT may not use (12 atoms): 13 s on 4 vCPUs (AMD EPYC).", "r²SCAN+rVV10 single point, 23 runs: from 9 s (12 atoms, 96 k-points, light settings) to 73 s (24 atoms, 144 k-points, spin-polarised) on 16 vCPUs (Intel Xeon), summing to 10 min.", "r²SCAN+rVV10 relaxation, 4 runs (12 atoms, spin-polarised): from 16 s (48 k-points, 2 steps) to 1.8 min (120 k-points, 7 steps) on 16 vCPUs (Intel Xeon), summing to 3.3 min.", "r²SCAN+rVV10 single point with band energies, 2 runs (24 atoms, 144 k-points, spin-polarised): 87 s (bands at 30 k-points) and 2.2 min (bands at 140 k-points) on 16 vCPUs (Intel Xeon).", "Together these used 4.6 vCPU-hours."]}}